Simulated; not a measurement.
{"formula": "ScWN3", "space_group": "P2_1/m", "property": "point defect", "of": {"defect": "W on Sc's site"}, "method": {"name": "HSE06 supercell at one k-point, with the atoms held where r²SCAN left them after a search in PBEsol, and corrected for its size", "program": "VASP 6.6.1, with our DFT code for the band gap and the permittivities, and pydefect 0.10.1 for the correction"}, "notes": ["Charges from +3 to −1 were calculated, in a supercell of 80 atoms whose images lie 10.6 Å apart. There, at one mean-value k-point, away from Γ, VASP relaxed 19 defect structures with PBEsol, and then, with r²SCAN, the best at each charge that the defect held. A relaxation stops, often at its first step in the second functional, once it is predicted to gain under 4 meV more in the first or 8 meV in the second, and that gain is counted. One that runs out of steps may have up to 50 meV left. The size correction (after Kumagai and Oba) uses a static permittivity of 14 to 24 by axis.", "Where W has a partly filled d or f shell, its levels are less sure, since its structures and spins come from semilocal functionals, and a hybrid too can misplace such a shell.", "Each charge's spin was chosen at a k-point that splits degenerate levels, and in PBEsol unless another came close there, so a higher one may be the true one. Only the nearest neighbours are listed, so longer bonds may be left out.", "The remaining notes are on the crystal's structure and ground state.", "The gap in r²SCAN is typically 20 to 30% too narrow, by our tests."], "caution": "Some of these results are doubtful; see the notes after them.", "structure": {"cell": {"a": 5.319, "b": 3.466, "c": 7.907, "beta": 107.91}, "sites": [["Sc", "2e", 0.0291, 0.25, 0.3276], ["W", "2e", 0.4823, 0.25, 0.8165], ["N", "2e", 0.2062, 0.25, 0.606], ["N", "2e", 0.6291, 0.25, 0.1129], ["N", "2e", 0.783, 0.25, 0.759]], "relaxed_in": "r²SCAN", "starting_structure": "a calculated one from the Open Quantum Materials Database"}, "values": {"host_band_gap_eV": 2.58, "stable_charges": [3, 2, 1, -1], "transition_levels": [{"charges": "+3/+2", "above_valence_band_eV": 1.54, "below_conduction_band_eV": 1.04}, {"charges": "+2/+1", "above_valence_band_eV": 1.71, "below_conduction_band_eV": 0.88}, {"charges": "+1/-1", "above_valence_band_eV": 2.2, "below_conduction_band_eV": 0.38}]}, "ground_state": {"method": "r²SCAN", "program": "our DFT code", "energy_above_hull_meV_per_atom": 4, "magnetic_order": "none"}, "notes_on_the_results": {"notes": ["VASP then ran HSE06 on five of the defect's structures and on the perfect cell, with the atoms held. Those are the states that were stable in r²SCAN or might become so, with any other spin that lay lowest in PBEsol but that neither of the two could hold, and the hybrid hasn't tested any other charge. The valence-band top is the perfect cell's highest level, moved by r²SCAN's step from its k-point to the true top, and the gap of 2.6 eV is HSE06's by our DFT code. These values leave out spin–orbit coupling, which hardly changes the ground state's gap.", "As the Fermi level rises through the gap, the defect's charge goes from +3 to +2, then +1, then −1. (+3/+2) lies 1.54 eV above the valence-band top and 1.04 eV below the conduction-band bottom. (+2/+1) lies 1.71 eV above the valence-band top and 0.88 eV below the conduction-band bottom. (+1/−1) lies 2.20 eV above the valence-band top and 0.38 eV below the conduction-band bottom. It takes more than one electron at once (negative U), and there the charge 0 lies 0.18 eV higher.", "Counting from the valence-band top, the study from r²SCAN's energies, in the same gap, has (+3/+2) at 1.55 eV; (+2/+1) at 1.75 eV; (+1/−1) at 2.23 eV.", "At a charge of +3, it has 6 N at 1.81 to 2.38 Å, where Sc had 6 N at 2.11 to 2.29 Å. At a charge of +2, with one unpaired electron and 62% of the atoms' spin on two W, it has 6 N at 1.82 to 2.38 Å, where Sc had 6 N at 2.11 to 2.29 Å. At a charge of +1, with two unpaired electrons and 49% of the atoms' spin on one W, it has 6 N at 1.89 to 2.24 Å, where Sc had 6 N at 2.11 to 2.29 Å. At a charge of −1, it has 6 N at 2.01 to 2.32 Å, where Sc had 6 N at 2.11 to 2.29 Å, and lies 0.5 Å off the site.", "At a charge of −1, HSE06 leaves a force of 0.8 eV/Å, net of any in the perfect cell, on an atom, so that state might gain up to some tenths of an eV by relaxing.", "The charge +2 is stable by only 0.08 eV, which is within this method's error, so it may not be stable at all. HSE06 often makes so wide a gap too narrow, by a few tenths of an eV or, in the widest, by over 2 eV, so levels may lie further from one edge or both than is given, and one just inside the true gap may be missed."], "on_the_method": {"known_error": "This sort of defect wasn't checked systematically, but donors' levels deeper than 0.1 eV were 0.3 eV from measured ones on average, and anion vacancies' 0.5 eV."}}, "run_times": {"this_property": ["Our DFT code, r²SCAN single point (10 atoms, 72 k-points): 7 s on 4 vCPUs (AMD EPYC).", "Our DFT code, HSE06 single point with band energies (10 atoms, 72 k-points, bands at 4 k-points): 72 s on 16 vCPUs (AMD EPYC).", "Our DFT code, r²SCAN single point with band energies (10 atoms, 150 k-points, bands at 4 k-points): 8 s on 4 vCPUs (AMD EPYC).", "Our DFT code, r²SCAN DFPT Γ-point phonons, permittivity and Born charges with their ground state (10 atoms, 120 k-points, further k-points of its own for the field's response): 31 s on 16 vCPUs (AMD EPYC).", "pydefect, finite-size charge corrections, 25 runs: 2 to 3 s each on 4 vCPUs, summing to 59 s.", "Its runs, timed or not, include those on the perfect crystal, and the semilocal search for the defect's structures."]}}